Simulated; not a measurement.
{"formula": "SnF2", "space_group": "Cc", "property": "band gap", "method": {"name": "HSE06, without phonons or spin–orbit coupling, but for the values that name the coupling", "program": "dft"}, "notes": ["The change that spin–orbit coupling makes to the gap is from HSE06 made self-consistent with it.", "Coordinates of k are in the reciprocal axes of the conventional cell."], "caution": "The crystal's structure or ground state is in some doubt; see the notes after the results.", "values": {"band_gap_eV": 4.02, "gap_type": "indirect", "valence_top_at": "zone-boundary point k = (1, 0, 0)", "conduction_bottom_at": "Γ", "least_direct_gap_eV": 4.15, "least_direct_gap_at": "Γ", "band_gap_with_spin_orbit_eV": 3.99, "least_direct_gap_with_spin_orbit_eV": 4.13}, "structure": {"cell": {"a": 14.056, "b": 5.24, "c": 5.907, "beta": 109.58}, "sites": [["Sn", "4a", 0, 0.2362, 0], ["Sn", "4a", 0.2355, 0.2689, 0.6935], ["F", "4a", 0.0936, 0.0881, 0.5], ["F", "4a", 0.128, 0.3948, 0.8953], ["F", "4a", 0.2576, 0.0974, 0.3615], ["F", "4a", 0.433, 0.3916, 0.1461]], "relaxed_in": "r²SCAN+rVV10", "starting_structure": "a calculated one from the Alexandria database"}, "ground_state": {"method": "r²SCAN+rVV10", "program": "dft", "energy_above_hull_meV_per_atom": 38, "band_gap_eV": 3.35, "band_gap_with_spin_orbit_eV": 3.32, "magnetic_order": "none"}, "notes_on_the_results": {"notes": ["The remaining notes are on the crystal's structure and ground state.", "The crystal's relaxation moved far from the starting structure.", "The crystal lies 38 meV per atom above another structure of this formula, one from our own calculations in space group Pbcn.", "Another structure of this formula, a measured one (COD 1523455) in space group C2/c, lies 33 meV per atom below the crystal."], "on_the_method": {"known_error": "In our tests on ten ionic halides to which it gave 4 to 6 eV, HSE06 was 1.1 to 2.6 eV narrower than the measured band gap."}}, "run_times": {"this_property": ["HSE06 single point with band energies, 2 runs (12 atoms, bands at 1 k-point): 12 s (36 k-points) and 14 s (30 k-points) on 16 vCPUs (AMD EPYC).", "HSE06+SOC single point with band energies (12 atoms, 30 k-points, bands at 1 k-point): 66 s on 16 vCPUs (AMD EPYC).", "Together these used 25 vCPU-minutes."]}}